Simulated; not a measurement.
{"formula": "TlYSnBr6", "space_group": "P-31c", "property": "effective masses", "method": {"name": "r²SCAN+rVV10 without spin–orbit coupling or phonons, as the bare bands' conductivity masses, averaged over each edge's carriers at 300 K", "program": "The DFT code and BoltzTraP2 26.3.1", "known_error": "Without spin–orbit coupling, masses in compounds of Tl, Pb, Bi, Po or At can be far off, and in our tests on two lead chalcogenides were about four times the measured ones or more."}, "notes": ["A carrier's mass is the harmonic mean over directions.", "The distance to the next band is the least at one k-point, among the states within 0.1 eV of the edge.", "Spin–orbit coupling on its heavy atoms can change the masses markedly.", "Coordinates of k are in the reciprocal axes of the conventional cell.", "The remaining notes are on the crystal's structure and ground state.", "The gap of a halide in r²SCAN+rVV10 is typically 25 to 35% too narrow, by our tests.", "With spin–orbit coupling a gap in r²SCAN+rVV10 is usually too narrow, so it needn't be nearer the real one than the gap without."], "structure": {"cell": {"a": 7.487, "c": 13.507}, "sites": [["Tl", "2b", 0, 0, 0], ["Y", "2c", "1/3", "2/3", 0.25], ["Sn", "2d", "2/3", "1/3", 0.25], ["Br", "12i", 0.0169, 0.3767, 0.1295]], "relaxed_in": "r²SCAN+rVV10", "starting_structure": "a calculated one from the Alexandria database"}, "values": {"electron_mass_mₑ": 1.7, "electron_masses_by_direction_mₑ": {"in the ab plane": 1.9, "along c": 1.5}, "electron_density_of_states_mass_mₑ": 4.1, "effective_density_of_conduction_states_at_300_K_per_cm3": 2.1e+20, "conduction_bottom_at": "near k = (0.36, 0.27, 0.1)", "distance_to_the_next_conduction_band_eV": 0.0, "hole_mass_mₑ": 1.1, "hole_masses_by_direction_mₑ": {"in the ab plane": 1.1, "along c": 0.99}, "hole_density_of_states_mass_mₑ": 1.0, "effective_density_of_valence_states_at_300_K_per_cm3": 2.6e+19, "valence_top_at": "Γ", "distance_to_the_next_valence_band_eV": 0.25}, "ground_state": {"method": "r²SCAN+rVV10", "program": "dft", "energy_above_hull_meV_per_atom": 38, "magnetic_order": "none"}, "run_times": {"this_property": ["r²SCAN+rVV10 single point with band energies, 6 runs (18 atoms, 18 k-points): from 8 s (bands at 17 k-points) to 2.2 min (bands at 320 k-points) on 16 vCPUs, summing to 3.9 min.", "r²SCAN+rVV10 single point with band energies (18 atoms, 18 k-points, bands at 1 k-point): 17 s on 4 vCPUs (Intel Xeon).", "BoltzTraP2, band interpolation and Boltzmann transport (18 atoms, 12 bands, 420 irreducible k-points): 11 s on 4 vCPUs (AMD EPYC).", "Together these used 65 vCPU-minutes."]}}